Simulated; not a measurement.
{"formula": "UHSe", "space_group": "P-6m2", "property": "band gap", "method": {"name": "HSE06, without phonons or spin–orbit coupling", "program": "dft", "known_error": "In our tests HSE06 and r²SCAN disagreed on which magnets are half-metals, as on Co₂MnSi and Co₂FeSi, and we have no test of one spin's gap against measurement."}, "notes": ["HSE06 exaggerates a metal's splitting of the spins, and can make a half-metal of one that really has no such gap, or no moments.", "The calculation keeps the crystal's symmetry, so it could miss a gap that needs orbitals or charges to order, or atoms to pair.", "The remaining notes are on the crystal's structure and ground state.", "A partly filled 5f shell has several states in r²SCAN, and a calculation can end in one that is up to 0.1 eV per atom above the lowest, with another gap and another ranking of the magnetic orders. In our tests, r²SCAN's volumes for metals with moments on uranium ran from 4% too small to 7% too large.", "DFT can miss strong correlation in the 5f bands of uranium, so the real states at the Fermi level may be quite different.", "r²SCAN can give a metal moments that are too large, or that the real one lacks, and can choose the wrong order."], "caution": "Some of these results are doubtful; see the notes after them.", "structure": {"cell": {"a": 3.982, "c": 3.974}, "sites": [["U", "1a", 0, 0, 0], ["H", "1c", "1/3", "2/3", 0], ["Se", "1f", "2/3", "1/3", 0.5]], "relaxed_in": "r²SCAN", "starting_structure": "a calculated one from the Open Quantum Materials Database"}, "values": {"band_gap_eV": 0.0, "gap_of_one_spin_eV": 3.0}, "ground_state": {"method": "r²SCAN", "program": "dft", "energy_above_hull_meV_per_atom": 0, "band_gap_eV": 0.0, "band_gap_with_spin_orbit_eV": 0.0, "magnetic_order": "ferromagnetic", "kind_of_order_is_decided_in_this_method": false}, "notes_on_the_results": {"notes": ["The valence and conduction bands overlap, by at least 0.38 eV.", "It is a half-metal in HSE06: the minority spin has a gap of 3.00 eV, with the Fermi level about 2.7 eV above the gap's lower edge.", "HSE06's state is the lower of two that were found with the d or f orbitals filled differently, by 6 meV per atom.", "In r²SCAN it isn't a half-metal.", "The remaining notes are on the crystal's structure and ground state.", "The ground state's moments on uranium are the spins alone, without the orbital moments that spin–orbit coupling brings. The real moments on uranium, and their order, may be quite different, and in many such metals they vanish.", "A distortion to a lower symmetry strains the crystal by up to 0.2%, which is averaged out in the structure that is given."]}, "run_times": {"this_property": ["HSE06 single point with band energies, 2 runs (3 atoms, 7×7×7 k-mesh, bands at 13 k-points, spin-polarised): 3.2 to 5.0 min each on 16 vCPUs (Intel Xeon).", "PBEsol+U single point, 2 runs (3 atoms, 60 k-points, spin-polarised): 7 to 12 s each on 4 vCPUs (Intel Xeon).", "PBEsol+U search for the lowest filling of the orbitals (3 atoms, 60 k-points, spin-polarised, light settings): 8 s on 4 vCPUs (Intel Xeon).", "Together these used 2.2 vCPU-hours."]}}